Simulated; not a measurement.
{"formula": "Mg4Se3S", "space_group": "Pmn2_1", "property": "Pockels effect", "method": {"name": "r²SCAN perturbation theory for χ⁽²⁾, the Raman tensors and the Born charges, and r²SCAN+rVV10 finite displacements for the vibrations at Γ, in a clamped cell at 0 K and at low optical frequency", "program": "The DFT code, with our own scripts for combining those by Veithen, Gonze and Ghosez's formula", "known_error": "In our tests on ten bulk crystals with gaps over 1.5 eV in r²SCAN, a main entry was typically 16% from the measured one and 0.6 to 1.3 times it, but three or four times off against films of AlN and GaN, and other entries were rougher."}, "notes": ["r is in Voigt's notation, with x, y and z along a, b and c. Symmetry gives the entries that aren't listed, and all change sign in the inverted crystal.", "Each largest value is over all polarisations of the light and directions of the field. The field's sense, which isn't given, is the one that makes r positive, and its parts' signs follow that.", "A field E changes the refractive index n by −n³rE/2.", "The remaining notes are on the crystal's structure and ground state.", "The gap in r²SCAN+rVV10 is typically 20 to 30% too narrow, by our tests."], "caution": "The crystal's structure or ground state is in some doubt; see the notes after the results.", "values": {"largest_r_pm_per_V": 1.29, "largest_n3r_pm_per_V": 11.1, "largest_n3r_over_the_permittivity_along_the_field_pm_per_V": 1.59, "of_the_largest_r": {"light_polarised": "along c", "field": "along c", "electrons_part_pm_per_V": -0.12, "ions_part_pm_per_V": 1.41, "clamped_permittivity_along_the_field": 6.98, "vibrations_that_give_most": [{"frequency_cm-1": 265, "part_pm_per_V": 1.14, "kinetic_energy": "77% on Mg and 23% on Se"}, {"frequency_cm-1": 326, "part_pm_per_V": 0.28, "kinetic_energy": "52% on Mg and 47% on S"}]}, "r_pm_per_V": {"r33": -1.29, "r13": 0.21, "r23": 0.2, "r42": 0.14, "r51": 0.14}, "electrons_parts_pm_per_V": {"r33": 0.12, "r13": -0.28, "r23": -0.28, "r42": -0.28, "r51": -0.27}, "ions_parts_pm_per_V": {"r33": -1.41, "r13": 0.49, "r23": 0.49, "r42": 0.42, "r51": 0.41}, "refractive_indices_for_light_polarised": {"along a": 2.024, "along b": 2.023, "along c": 2.048}}, "structure": {"cell": {"a": 8.323, "b": 7.207, "c": 6.699}, "sites": [["Mg", "2a", 0, 0.1541, 0], ["Mg", "2a", 0, 0.8302, 0.4823], ["Mg", "4b", 0.2429, 0.6712, 0.0006], ["Se", "2a", 0, 0.163, 0.6161], ["Se", "4b", 0.2492, 0.3322, 0.1167], ["S", "2a", 0, 0.8316, 0.1162]], "relaxed_in": "r²SCAN+rVV10", "starting_structure": "a calculated one from the Alexandria database"}, "ground_state": {"method": "r²SCAN+rVV10", "program": "dft", "energy_above_hull_meV_per_atom": 29, "magnetic_order": "none"}, "notes_on_the_results": {"notes": ["The electrons' response keeps r²SCAN's own gap, which is about 3.6 eV on its k-mesh, though a mesh can miss the band edges. The cell is clamped, as above its acoustic resonances, so the part that a piezoelectric strain adds is left out.", "The product n³r is largest for about the same light and field as r.", "The ratio of n³r to the clamped permittivity along the field is largest for about the same light and field as r.", "The remaining notes are on the crystal's structure and ground state.", "Learned potentials relaxed some other structures of this formula and put them higher, and DFT didn't calculate them, so one may still be lower."]}, "run_times": {"this_property": ["r²SCAN DFPT Raman tensors and χ⁽²⁾ with their ground state (16 atoms, 18 k-points, 80-point k-mesh for the density and further k-points of its own for the field's response): 3.7 min on 16 vCPUs (AMD EPYC).", "r²SCAN+rVV10 finite-difference Γ-point phonons with their ground state (16 atoms, 24 k-points): 90 s on 16 vCPUs (AMD EPYC).", "r²SCAN DFPT permittivity and Born charges with their ground state (16 atoms, 24 k-points, further k-points of its own for the field's response): 23 s on 16 vCPUs (AMD EPYC).", "Together these used 89 vCPU-minutes."]}}